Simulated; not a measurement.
{"formula": "Rb3NbF7", "space_group": "Cm", "property": "orbital make-up of the electronic states", "method": {"name": "r²SCAN, with Löwdin's projections of the states", "program": "our DFT code", "known_error": "In our tests on 61 crystals, our DFT code and VASP agreed within 0.05 eV on a centre and 1 point on a share nine times in ten, but another choice of orbitals often changes a share by 10 to 60% of itself, and typically moves a centre by 0.1 eV, or by 0.3 for an early metal's d and 0.7 for a metal's p."}, "notes": ["Our DFT code projects the states on free atoms' orbitals, made orthogonal by Löwdin's method, and our own script averages over energy, so counts and shares are approximate.", "A shell's centre is the mean energy of the middle 80% of its filled states, over all its element's atoms, and its marks are the means around their 10% and 90% points. Its count includes its share of the bonds, so a formally empty shell has one too.", "What a shell has below the lowest energy that is counted, as in the 2s bands of N, O and F, is left out, so its count can be short.", "Energies are from the valence-band top, and states are counted down to −12 eV, or −17 for Rb 4p. A shell may have gaps between its marks, so its centre is a mean and needn't be a level. Weight in a distant band can pull a mark far out, and the centre too.", "The shares of the highest filled and the lowest empty state are means over any states that are degenerate with them. Those within 0.3 eV can differ, since a flatter band nearby can outweigh that state.", "The rest of the states lies in shells that aren't named, such as most elements' outer s, or in no orbital, as between the atoms. Most metals' empty p shells aren't projected on, so their neighbours' counts and shares take in part of that weight.", "These states are calculated without spin–orbit coupling, which would split Rb 4p.", "The remaining notes are on the crystal's structure and ground state.", "r²SCAN can choose the wrong magnetic order, or give one to a crystal that really has none."], "caution": "The crystal's structure or ground state is in some doubt; see the notes after the results.", "structure": {"cell": {"a": 8.796, "b": 8.49, "c": 6.989, "beta": 124.41}, "sites": [["Rb", "2a", 0, 0, 0], ["Rb", "4b", 0.006, 0.2639, 0.5051], ["Nb", "2a", 0.4573, 0, 0.9703], ["F", "2a", 0.1727, 0, 0.7625], ["F", "2a", 0.3669, 0, 0.1831], ["F", "2a", 0.6288, 0, 0.8623], ["F", "4b", 0.135, 0.3372, 0.2052], ["F", "4b", 0.3817, 0.2082, 0.7853]], "relaxed_in": "r²SCAN", "starting_structure": "a calculated one from the Alexandria database"}, "values": {"filled_shells": {"Rb 4p": {"electrons_per_atom": 6.0, "centre_eV": -11.98, "lower_mark_eV": -12.3, "upper_mark_eV": -11.7}, "Nb 4d": {"electrons_per_atom": 2.5, "centre_eV": -5.57, "lower_mark_eV": -7.8, "upper_mark_eV": 0.0}, "F 2p": {"electrons_per_atom": 5.6, "centre_eV": -6.26, "lower_mark_eV": -7.6, "upper_mark_eV": -5.2}}, "shares_within_0.3_eV_of_the_valence_band_top_percent": {"Nb 4d": 75, "F 2p": 19, "the rest": 5}, "shares_within_0.3_eV_of_the_conduction_band_bottom_percent": {"Nb 4d": 77, "F 2p": 18, "the rest": 5}, "shares_of_the_highest_filled_state_percent": {"Nb 4d": 75, "F 2p": 20, "the rest": 5}, "shares_of_the_lowest_empty_state_percent": {"Nb 4d": 79, "F 2p": 17, "the rest": 4}, "other_spins_edge_below_the_valence_band_top_eV": 4.98, "other_spins_edge_above_the_conduction_band_bottom_eV": 0.58, "top_and_bottom_have_opposite_spins": false}, "ground_state": {"method": "r²SCAN", "program": "our DFT code", "energy_above_hull_meV_per_atom": 21, "magnetic_order": "ferromagnetic", "kind_of_order_is_decided_in_this_method": false}, "notes_on_the_results": {"notes": ["The highest energy at which Rb 4p holds most of the states is −11.73 eV, and the next band begins 3.70 eV above that.", "The remaining notes are on the crystal's structure and ground state.", "The magnetic order is undecided, since the lowest states are too close to rank with confidence.", "Without a U, the gap in r²SCAN of a compound with moments on an open d shell can be several times too narrow."]}, "run_times": {"this_property": ["Our DFT code, r²SCAN single point with density of states (11 atoms, 180 k-points, 10×10×10 k-mesh for the density of states, spin-polarised): 70 s on 16 vCPUs (AMD EPYC)."]}}